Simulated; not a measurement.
{"formula": "Ca5Ag3", "space_group": "I4/mcm", "property": "electric field gradients and quadrupole couplings", "method": {"name": "r²SCAN", "program": "dft", "known_error": "In our tests on 74 crystals, 83 quadrupole couplings of various elements lay typically 10% from the measured ones, and within 25% four times in five, though small ones can be far off."}, "caution": "Some of these results are doubtful; see the notes after them.", "values": {"sites": null}, "structure": {"cell": {"a": 7.951, "c": 14.966}, "sites": [["Ca", "4c", 0, 0, 0], ["Ca", "16l", 0.1692, 0.6692, 0.1451], ["Ag", "4a", 0, 0, 0.25], ["Ag", "8h", 0.3752, 0.8752, 0]], "relaxed_in": "r²SCAN", "starting_structure": "a measured one from the Crystallography Open Database"}, "ground_state": {"method": "r²SCAN", "program": "dft", "energy_above_hull_meV_per_atom": 0, "magnetic_order": "none"}, "notes_on_the_results": {"notes": ["The gradients are for atoms at rest. Vzz is the tensor's principal value of largest size, in 10²¹ V/m², and η its asymmetry. C_Q is the size of eQVzz/h, for ⁴³Ca, which has spin 7/2 and Q = −40.8 mb (Stone, IAEA, INDC(NDS)-0833, 2021). A site's number counts its element's sites in the structure's order. None is given as a value, since a gradient at Ca didn't settle.", "At Ca1, Vzz = +1.39 along c and η = 0, so ⁴³Ca has C_Q = 1.37 MHz and its highest NQR line at 0.293 MHz.", "The gradient at Ca2 didn't settle, since its Vzz of about +0.17 changes by 0.05 on a coarser mesh of k-points.", "Vzz at other sites: Ag1 −3.22, Ag2 −4.26.", "At another element's site that isn't called unsure, a coarser mesh of k-points may change the gradient by up to a quarter, or by 0.04 × 10²¹ V/m² where it is small."]}, "run_times": {"this_property": ["r²SCAN single point with electric field gradients (16 atoms, 432 k-points): 12 s on 16 vCPUs (AMD EPYC).", "r²SCAN single point with electric field gradients (16 atoms, 200 k-points): 15 s on 4 vCPUs (AMD EPYC).", "Together these used 4.2 vCPU-minutes."]}}